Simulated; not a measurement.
{"formula": "CaS", "space_group": "Fm-3m", "property": "relaxed structure and ground state", "method": {"name": "r²SCAN0", "program": "dft", "in_general": "The crystal is relaxed with density functional theory in a plane-wave PAW code, using r²SCAN0, a hybrid of r²SCAN with a quarter of exact exchange, with spin. DFT starts from a learned potential's guess (PET-MAD or PET-OMat) where that lies near the starting structure, and from the starting structure too where the guess goes far. A few collinear magnetic orders are tried wherever a moment survives, and the relaxation keeps the starting symmetry unless such an order lowers it. All this is at 0 K, for perfectly ordered crystals, without zero-point energy, spin–orbit coupling, a Hubbard U or long-range dispersion forces. Here r²SCAN relaxes each crystal first and searches its magnetic orders. r²SCAN0 then relaxes it again on a coarser k-mesh, and its energy is corrected to the usual mesh by the change that r²SCAN shows between the two. In HSE06, where we tested it, that leaves an error of about 2 meV per atom in an insulator, and up to 20 in a metal. Where both functionals give a crystal no moments and a gap of over 0.15 eV, and r²SCAN shows that the coarser mesh displaces its structure, that is corrected in the same way."}, "values": {"volume_Å3_per_atom": 23.1, "density_g_per_cm3": 2.59, "formation_energy_eV_per_atom": -2.531, "band_gap_eV": 4.38, "least_direct_gap_eV": 5.32, "magnetic_order": "none"}, "structure": {"cell": {"a": 5.696}, "sites": [["Ca", "4a", 0, 0, 0], ["S", "4b", 0.5, 0.5, 0.5]], "relaxed_in": "r²SCAN0", "starting_structure": "a measured one from the Crystallography Open Database", "before_relaxation": {"space_group": "Fm-3m", "cell": {"a": 5.69}, "sites": [["Ca", "4a", 0, 0, 0], ["S", "4b", 0.5, 0.5, 0.5]]}}, "measured": ["Measured at an unlisted temperature: a = 5.690 Å (Wyckoff, Crystal Structures, volume 1, 1963; COD 9008606). The relaxed volume is 0.3% larger."], "notes_on_the_results": {"notes": ["Relaxed CaS: space group Fm-3m, 2 atoms in the primitive cell, 23.10 Å³ per atom, 2.59 g/cm³", "Neighbours: Ca has 6 S at 2.85 Å [CaS₆ octahedron]. S has 6 Ca at 2.85 Å.", "Formation energy: −2.531 eV per atom, from fcc Ca (space group Fm-3m) and orthorhombic S₈ (space group Fddd).", "Magnetism: no moments.", "r²SCAN had relaxed the crystal to 23.10 Å³ per atom.", "Band gap (r²SCAN0): 4.38 eV, indirect, from Γ to X. The least direct gap is 5.32 eV, at X. On this structure r²SCAN's gap is 2.80 eV, and its least direct gap is 3.63 eV."]}, "run_times": {"this_calculation": ["r²SCAN single point, 3 runs (2 atoms): from 1 s (9×9×9 k-mesh) to 2 s (6×6×6 k-mesh, spin-polarised) on 4 vCPUs, summing to 4 s.", "r²SCAN relaxation (2 atoms, 6×6×6 k-mesh, 4 steps): 2 s on 4 vCPUs (Intel Xeon 6975P-C).", "r²SCAN0 relaxation (2 atoms, 5×5×5 k-mesh, 2 steps): 4 s on 16 vCPUs (AMD EPYC).", "r²SCAN single point with band energies, 2 runs (2 atoms, 6×6×6 k-mesh): 1 s (bands at 52 k-points) and 2 s (bands at 5 k-points) on 4 vCPUs (Intel Xeon).", "r²SCAN0 single point (2 atoms, 6×6×6 k-mesh): 4 s on 16 vCPUs (AMD EPYC).", "Together these used 2.7 vCPU-minutes."]}}